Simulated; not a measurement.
{"formula": "V4C2SbAs", "space_group": "P-6m2", "property": "relaxed structure and formation energy", "method": {"name": "r²SCAN", "program": "dft", "known_error": "On magnetic metals in our tests, it missed measured formation enthalpies by 0.08 eV per atom and volumes by 2% on average. Its competing phases and elements may have used any of our builds. Put on one zero, their energies agreed within 0.13 meV per atom in nine of ten, but about one magnetic run in fifty ended in another state."}, "notes": ["A learned potential took the relaxation's first steps, and DFT finished it. No distortion of lower symmetry was looked for, except any that an order of spins or orbitals brings, so the crystal may be unstable against one.", "The values with spin–orbit coupling rest on a further run, with no atom moved and the spins started along c. All the others leave it out.", "The hull is built from a list of measured and predicted phases of these elements, in the same method. Most of those were relaxed by a learned potential and then loosely by DFT, which in a few left the potential's cell as it was.", "In our tests the cohesive energies of 22 transition metals missed by 0.4 eV per atom on average, and a compound carries its elements' errors in proportion.", "The states at the Fermi level are averaged over about 0.1 eV.", "A label such as V1 counts that element's sites, in the structure's order.", "Our list of phases has no other structure of this formula, so none was compared.", "r²SCAN can give a metal moments that are too large, or that the real one lacks, and can choose the wrong order."], "caution": "Some of these results are doubtful; see the notes after them.", "values": {"formation_energy_eV_per_atom": -0.487, "energy_above_hull_meV_per_atom": 84, "cohesive_energy_eV_per_atom": 5.4, "band_gap_eV": 0.0, "states_at_fermi_level_per_eV_per_atom": 0.4, "unenhanced_sommerfeld_coefficient_mJ_per_K2_per_mol_of_atoms": 0.95, "density_g_per_cm3": 6.95, "volume_Å3_per_atom": 12.68, "magnetic_order": "antiferromagnetic", "kind_of_order_is_decided_in_this_method": false, "net_moment_μB_per_formula_unit": 0.0, "formation_energy_with_spin_orbit_eV_per_atom": -0.487, "band_gap_with_spin_orbit_eV": 0.0, "states_at_fermi_level_with_spin_orbit_per_eV_per_atom": 0.4, "dimensions_of_bonding": 3, "is_polar": false, "nearest_neighbours_Å": {"V–C": 2.05, "V–As": 2.52, "V–Sb": 2.84}, "neighbours": {"V1": "3 C at 2.09 Å, 3 As at 2.52 Å and 9 V (3 at 2.71 and 6 at 3.13 Å) [VC₃As₃ octahedron, angles 77 to 97°]", "V2": "3 C at 2.05 Å, 9 V (3 at 2.71 and 6 at 3.13 Å) and 3 Sb at 2.84 Å", "C": "6 V (3 at 2.05 and 3 at 2.09 Å)", "Sb": "6 V at 2.84 Å and 6 Sb at 3.13 Å [anticuboctahedron]", "As": "6 V at 2.52 Å"}, "lowest_mixture_of_other_formulas": [{"formula": "V6C5", "space_group": "P3_112", "share_of_atoms": 0.55, "formation_energy_eV_per_atom": -0.662, "structure_is_from": "the Materials Project"}, {"formula": "VAs", "space_group": "Cmcm", "share_of_atoms": 0.25, "formation_energy_eV_per_atom": -0.658, "structure_is_from": "the Materials Project"}, {"formula": "V3Sb4", "space_group": "C2/m", "share_of_atoms": 0.175, "formation_energy_eV_per_atom": -0.247, "structure_is_from": "Alexandria"}, {"formula": "Sb", "share_of_atoms": 0.025}], "energy_above_that_mixture_meV_per_atom": 84}, "structure": {"cell": {"a": 3.132, "c": 11.938}, "sites": [["V", "2g", 0, 0, 0.3525], ["V", "2h", "1/3", "2/3", 0.183], ["C", "2i", "2/3", "1/3", 0.2642], ["Sb", "1a", 0, 0, 0], ["As", "1d", "1/3", "2/3", 0.5]], "relaxed_in": "r²SCAN", "before_relaxation": {"source": "a calculated one from the Open Quantum Materials Database", "space_group": "P-6m2", "cell": {"a": 3.129, "c": 12.015}, "sites": [["V", "2g", 0, 0, 0.3507], ["V", "2h", "1/3", "2/3", 0.1818], ["C", "2i", "2/3", "1/3", 0.2631], ["Sb", "1a", 0, 0, 0], ["As", "1d", "1/3", "2/3", 0.5]]}}, "notes_on_the_results": {"notes": ["Through its 3 C and 3 As, V1 shares a face with 1 V, edges with 9 V, and corners with 9 V (V–C/As–V 138 to 178°). Through its 3 C, V2 shares edges with 3 V, and corners with 9 V (V–C–V 100 to 178°). That count leaves out Sb.", "The formation energy is relative to bcc V, graphite, rhombohedral Sb and black As (not its usual form).", "The magnetic order is undecided, since the lowest states are too close to rank with confidence."]}, "run_times": {"relaxation_and_ground_state": ["The learned potential PET-OMat, first guess at the structure, which DFT may not use (8 atoms): 8 s on 4 vCPUs (AMD EPYC).", "r²SCAN single point, 16 runs: from 11 s (8 atoms, 128 k-points, spin-polarised) to 46 s (8 atoms, 1,536 k-points, spin-polarised) on 4 vCPUs (AMD EPYC), summing to 7.5 min.", "r²SCAN single point, 10 runs (spin-polarised): from 18 s (16 atoms, 392 k-points, light settings) to 53 s (32 atoms, 192 k-points, light settings) on 16 vCPUs (AMD EPYC), summing to 4.3 min.", "r²SCAN relaxation, 2 runs (spin-polarised): 16 s (8 atoms, 576 k-points, 6 steps) and 37 s (16 atoms, 768 k-points, 4 steps) on 16 vCPUs (AMD EPYC).", "r²SCAN single point with band energies (16 atoms, 768 k-points, bands at 116 k-points, spin-polarised): 40 s on 16 vCPUs (AMD EPYC).", "r²SCAN single point with density of states (16 atoms, 162 k-points, 1,296-point k-mesh for the density of states, spin-polarised): 21 s on 16 vCPUs (AMD EPYC).", "r²SCAN+SOC single point with density of states (16 atoms, 162 k-points, 1,296-point k-mesh for the density of states): 64 s on 16 vCPUs (AMD EPYC).", "Together these used 2.4 vCPU-hours."]}}